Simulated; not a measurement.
{"formula": "LaZnAsO", "space_group": "P4/nmm", "property": "point defect", "of": {"defect": "Ni on Zn's site"}, "method": {"name": "HSE06 supercell at one k-point, with the atoms held where r²SCAN left them after a search in PBEsol, and corrected for its size", "program": "VASP 6.6.1, with our DFT code for the band gap and the permittivities, and pydefect 0.10.1 for the correction", "known_error": "Twelve levels of V to Ni in five semiconductors, none an oxide or halide, lay 0.2 eV too near the valence band on average and up to 0.75."}, "notes": ["Charges from +2 to −2 were calculated, in a supercell of 64 atoms whose images lie 11.6 Å apart. There, at one mean-value k-point, away from Γ, VASP relaxed 21 defect structures with PBEsol, and then, with r²SCAN, the best at each charge that the defect held. A relaxation stops, often at its first step in the second functional, once it is predicted to gain under 4 meV more in the first or 8 meV in the second, and that gain is counted. One that runs out of steps may have up to 50 meV left. The size correction (after Kumagai and Oba) uses a static permittivity of 20 to 26 by axis.", "VASP then ran HSE06 on five of the defect's structures and on the perfect cell, with the atoms held. Those are the states that were stable in r²SCAN or might become so, with any other spin that lay lowest in PBEsol but that neither of the two could hold, and the hybrid hasn't tested any other charge. The valence-band top is the perfect cell's highest level, moved by r²SCAN's step from its k-point to the true top, and the gap of 1.3 eV is HSE06's by our DFT code.", "Where Ni has a partly filled d or f shell, its levels are less sure, since its structures and spins come from semilocal functionals, and a hybrid too can misplace such a shell.", "An electron that might trap itself beside it wasn't sought. Only the nearest neighbours are listed, so longer bonds may be left out."], "values": {"host_band_gap_eV": 1.31, "stable_charges": [0, -1], "transition_levels": [{"charges": "0/-1", "above_valence_band_eV": 0.45, "below_conduction_band_eV": 0.86}]}, "structure": {"origin_choice": 2, "cell": {"a": 4.09, "c": 9.109}, "sites": [["La", "2c", 0.25, 0.25, 0.3662], ["Zn", "2a", 0.75, 0.25, 0], ["As", "2c", 0.25, 0.25, 0.8314], ["O", "2b", 0.75, 0.25, 0.5]], "relaxed_in": "r²SCAN", "starting_structure": "a calculated one from the Materials Project"}, "ground_state": {"method": "r²SCAN", "program": "our DFT code", "energy_above_hull_meV_per_atom": 0, "magnetic_order": "none"}, "notes_on_the_results": {"notes": ["As the Fermi level rises through the gap, the defect's charge goes from 0 to −1. (0/−1) lies 0.45 eV above the valence-band top and 0.86 eV below the conduction-band bottom. No positive state was found to be stable in the gap (though the crossing (+2/0) lies only 0.21 eV inside the valence band).", "Counting from the valence-band top, the study from r²SCAN's energies, in the same gap, has (0/−1) at 0.60 eV; (−1/−2) at 1.04 eV.", "At a charge of 0, with two unpaired electrons and 75% of the atoms' spin on one Ni, it has 4 As at 2.51 Å and 4 Zn at 2.79 to 2.87 Å, where Zn had 4 As at 2.56 Å and 4 Zn at 2.89 Å. At a charge of −1, with one unpaired electron and 93% of the atoms' spin on one Ni, it has 4 As at 2.56 Å and 4 Zn at 2.76 Å, where Zn had 4 As at 2.56 Å and 4 Zn at 2.89 Å.", "In HSE06 some of the charge is in a band at a charge of +1, so that state is left out.", "These further numbers aren't settled. A state at a charge of +1 isn't counted, since some of the charge is in a band. If it is counted, then by HSE06's own states, at +2, +1, 0, −1 and −2, (+1/0) lies 0.05 eV above the valence-band top. The energy of so spread a hole depends on the cell. At its one k-point, the perfect crystal's highest filled level lies 0.09 eV below the valence-band top, and the hole gains up to 0.11 eV by exchange with itself.", "The remaining notes are on the crystal's structure and ground state.", "At its size, the gap in r²SCAN is typically 20 to 40% too narrow, by our tests, and can be under half the real one."]}, "run_times": {"this_property": ["Our DFT code, r²SCAN single point (8 atoms, 64 k-points): 7 s on 4 vCPUs (AMD EPYC).", "Our DFT code, HSE06 single point with band energies (8 atoms, 147 k-points, bands at 3 k-points): 74 s on 16 vCPUs (AMD EPYC).", "Our DFT code, r²SCAN single point with band energies (8 atoms, 128 k-points, bands at 4 k-points): 8 s on 4 vCPUs (AMD EPYC).", "Our DFT code, r²SCAN DFPT Γ-point phonons, permittivity and Born charges with their ground state (8 atoms, 144 k-points, 1,152-point k-mesh for the density and further k-points of its own for the field's response): 57 s on 16 vCPUs (AMD EPYC).", "pydefect, finite-size charge corrections, 28 runs: 2 to 3 s each on 4 vCPUs, summing to 58 s.", "Its runs, timed or not, include those on the perfect crystal, and the semilocal search for the defect's structures."]}}